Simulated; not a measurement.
{"formula": "Fe3Ga4", "space_group": "C2/m", "property": "magnetocrystalline anisotropy and orbital moments", "method": {"name": "r²SCAN with spin–orbit coupling, in the projected form, by second variation, summed by tetrahedra, without the spins' canting", "program": "dft", "known_error": "On 20 ferromagnetic metals in our tests, given their measured structures and orders, it had the measured easy direction for 16 and the anisotropy constant within a factor of two for 10, but another order can reverse its sign. r²SCAN has no unique form for spins that can tilt. On 60 random magnets with small cells, in the DFT code but with smearing, older PAW data and coarser k-meshes, the spin–orbit part in its multicollinear form, which we trust less, differed from the projected form's by a median of 21%, and had the other sign for 6."}, "notes": ["In the calculated order, spins are parallel out to 2.90 Å, and opposed in all of the Fe3–Fe3 pairs at 2.99 Å and in none of the Fe4–Fe4 pairs at 3.08 Å. An element's sites are numbered as they come in the structure. The real crystal's pattern can be another.", "The anisotropy is for 0 K, and includes the dipolar energy. We haven't tested the orbital moments against measurements.", "The remaining notes are on the crystal's structure and ground state.", "r²SCAN can give a metal moments that are too large, or that the real one lacks, and can choose the wrong order."], "structure": {"cell": {"a": 10.075, "b": 7.624, "c": 7.806, "beta": 106.38}, "sites": [["Fe", "2a", 0, 0, 0], ["Fe", "4i", 0.2212, 0, 0.6398], ["Fe", "4i", 0.4914, 0, 0.3056], ["Fe", "8j", 0.136, 0.2019, 0.8473], ["Ga", "4i", 0.0406, 0, 0.3476], ["Ga", "4i", 0.2664, 0, 0.0807], ["Ga", "8j", 0.1086, 0.2965, 0.1514], ["Ga", "8j", 0.1467, 0.3159, 0.5465]], "relaxed_in": "r²SCAN", "starting_structure": "a measured one from the Crystallography Open Database"}, "values": {"anisotropy_constant_MJ_per_m3": 0.045, "anisotropy_energy_meV_per_magnetic_atom": 0.009, "easy_axis": "[101]", "hard_axis": "[−0.48 0 1]", "direction_is_clear_of_the_k_point_error": true, "orbital_moments_μB": {"spins along [101]": {"Fe1": 0.051, "Fe2": 0.061, "Fe3": 0.059, "Fe4": 0.057, "Ga3": -0.002}, "spins along b": {"Fe1": 0.056, "Fe2": 0.058, "Fe3": 0.06, "Fe4": 0.055, "Ga3": -0.002}}}, "ground_state": {"method": "r²SCAN", "program": "dft", "energy_above_hull_meV_per_atom": 0, "magnetic_order": "antiferromagnetic"}, "notes_on_the_results": {"notes": ["Spin–orbit coupling is added to the collinear state by second variation. In r²SCAN the spin moments within atomic spheres are Fe1 ±2.54, Fe2 ±2.41, Fe3 ±2.28, Fe4 ±2.47, Ga2 ±0.08, Ga3 ±0.07 μB.", "The easiest direction is [101]. Spins along b cost 0.0090 meV per magnetic atom more, and along [−0.48 0 1], the hardest, 0.0225. The barrier between the first two is K = 0.045 MJ/m³, to within about 0.008 from the k-points and how they are summed.", "In meV per magnetic atom, the energy along b less that along [101] is made of +0.046 from spin–orbit coupling in second variation with smearing, +0.001 from removing the smearing and −0.038 from the dipolar fields between the atoms (without a sample's shape). Half the change in each element's spin–orbit energy is Fe +0.041, Ga +0.006. That splits what two elements cause together equally between them, and would add up to the first part if second order were exact.", "Orbital moments are means over a site's atoms, projected on orthogonalised (Löwdin) atomic orbitals, in second variation, and positive where parallel to the atom's spin.", "The dipolar part is summed over the spin density of the run without spin–orbit coupling. It leaves out each atom's field on itself, taking an atom to be all the points that lie nearest to it.", "In its projected form, r²SCAN sees the spin density only along the direction that is being tested, so a tilt of the spins away from that direction has no exchange field. Symmetry lets the spins cant when they lie along some of these directions. The projected form leaves out the energy of that canting, which can exceed the whole anisotropy, and reverse its sign.", "The finest k-mesh has 600 points. The directions' energies are summed on it by tetrahedra, which have no smearing but converge more slowly with the k-mesh. The density, the spin and orbital moments and the elements' shares have a Gaussian smearing of 0.1 eV. The PAW data and the cutoff, of 561 eV, are the defaults of the DFT code."]}, "run_times": {"this_property": ["r²SCAN single point (42 atoms, 75 k-points, spin-polarised): 75 s on 16 vCPUs (Intel Xeon).", "NumPy and SciPy, dipolar sum over the spin density: 35 s on 16 vCPUs (Intel Xeon).", "r²SCAN single point with force-theorem magnetic anisotropy, continued from the converged state (42 atoms, 75 k-points, 600-point k-mesh for the non-self-consistent bands, spin-polarised): 24 min on 16 vCPUs (Intel Xeon).", "Together these used 6.8 vCPU-hours."]}}